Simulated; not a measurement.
{"formula": "C2H6BaN8O4", "space_group": "C2/c", "property": "pair of antisites", "of": {"defect": "N and O on each other's sites", "charge": 0, "ends_as": "another defect, in which a nearby atom has moved by 2.7 Å"}, "method": {"name": "r²SCAN+rVV10 supercell, relaxed in a fixed cell", "program": "dft", "known_error": "It wasn't checked against measurement; in our tests larger cells changed it by up to 0.52 eV, and may change it by more where the two atoms aren't neighbours or leave their sites."}, "notes": ["Two nearby atoms of unlike elements, from among N and O, were exchanged in a supercell of 126 atoms that repeats every 10.6 Å, and all atoms were relaxed in the fixed cell.", "Only the neutral defect was calculated, though in a crystal with a gap a charged one may cost less.", "An element's sites are numbered in the order in which the structure lists them.", "The remaining notes are on the crystal's structure and ground state.", "The gap in r²SCAN+rVV10 is typically 20 to 30% too narrow, by our tests."], "values": {"energy_to_exchange_two_nearby_atoms_eV": 1.92}, "structure": {"cell": {"a": 15.451, "b": 6.156, "c": 9.143, "beta": 107.06}, "sites": [["Ba", "4e", 0, 0.1416, 0.25], ["C", "8f", 0.1931, 0.4619, 0.8533], ["O", "8f", 0.0101, 0.2451, 0.5673], ["O", "8f", 0.1077, 0.4836, 0.8116], ["N", "8f", 0.1644, 0.0228, 0.0072], ["N", "8f", 0.1678, 0.0971, 0.1413], ["N", "8f", 0.2461, 0.387, 0.7707], ["N", "8f", 0.25, 0.4878, 0.4921], ["H", "8f", 0.044, 0.3188, 0.9234], ["H", "8f", 0.0578, 0.3279, 0.6411], ["H", "8f", 0.2377, 0.4333, 0.5944]], "relaxed_in": "r²SCAN+rVV10", "starting_structure": "a measured one from the Crystallography Open Database"}, "ground_state": {"method": "r²SCAN+rVV10", "program": "dft", "energy_above_hull_meV_per_atom": 204, "magnetic_order": "none"}, "notes_on_the_results": {"notes": ["The cheapest pair is N4–O1 (4.24 Å), whose exchange takes 1.92 eV.", "The mean distance to the atoms that were nearest to each site goes from 1.06 to 3.31 Å with O on N4's site (1 H) and from 0.98 to 1.02 Å with N on O1's site (2 H). The distances that shorten by 0.4 Å or more, to under 3.6 Å, are 1 H–N from 3.64 to 1.02 Å, 1 Ba–H from 3.27 to 2.73 Å, 1 Ba–H from 3.61 to 2.77 Å, 1 Ba–H from 4.45 to 3.51 Å, 1 Ba–H from 5.58 to 3.54 Å, 1 H–O from 4.00 to 2.22 Å and 17 more, which may include new bonds. In all, 2 H move by 1.7 to 2.7 Å.", "The crystal's gap in r²SCAN+rVV10 is 4.07 eV, and the swap leaves 2.0 electrons in it, about 0.4 eV above the valence band, and 2.0 empty states in it, about 3.6 eV above the valence band.", "A learned potential (PET-OMat) gave DFT its first guesses. It also pushed the atoms around this pair to look for other minima, and the lowest that it reached in that way led DFT to the same energy as another starting structure. Also relaxed: N3–O2 (2.35 Å), 0.68 eV higher; N4–O2 (2.34 Å), 0.97 eV higher; N3–O1 (3.68 Å), 1.48 eV higher; N4–O1 (4.23 Å), 1.57 eV higher; N4–O1 (4.18 Å), 1.58 eV higher; N4–O1 (4.16 Å), 1.59 eV higher. Further pairs were relaxed only with that potential, which puts N2–O2 (3.29 Å), N1–O2 (3.43 Å), N2–O2 (3.74 Å) and 7 more higher, though it can misrank them. The relaxation kept any symmetry that the pair has, which may be all that stops its atoms from going back."]}, "run_times": {"this_property": ["The learned potential PET-OMat, relaxations of a supercell with an antisite pair, 2 runs (126 atoms): 5.7 min (1 defect position) and 9.6 min (16 defect positions) on 16 vCPUs.", "r²SCAN+rVV10 relaxation in a fixed cell, 7 runs (126 atoms, 6 k-points): from 37 s (6 steps) to 49 s (11 steps) on 16 vCPUs (AMD EPYC), summing to 4.8 min.", "r²SCAN+rVV10 single point, 14 runs: from 11 s (42 atoms, 54 k-points) to 47 s (126 atoms, 18 k-points) on 16 vCPUs (AMD EPYC), summing to 8.4 min.", "r²SCAN+rVV10 single point (42 atoms, 18 k-points): 21 s on 4 vCPUs (AMD EPYC).", "r²SCAN+rVV10 relaxation in a fixed cell, 3 runs (126 atoms, 6 k-points): from 32 s (6 steps) to 3.4 min (13 steps) on 16 vCPUs (Intel Xeon), summing to 4.8 min.", "r²SCAN+rVV10 single point, 5 runs (126 atoms): from 40 s to 54 s (both of those: 6 k-points, spin-polarised) on 16 vCPUs (Intel Xeon), summing to 3.9 min.", "Together these used 9.9 vCPU-hours.", "Its runs, timed or not, include those on the perfect crystal."]}}